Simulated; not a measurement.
{"formula": "MnF2", "space_group": "P4_2/mnm", "property": "relaxed structure and ground state", "method": {"name": "vdW-DF3-opt2", "program": "VASP 6.6.1", "in_general": "The crystal is relaxed with density functional theory in VASP, a plane-wave PAW code, using vdW-DF3-opt2, a nonlocal van der Waals functional, with spin. DFT starts from a learned potential's guess (PET-MAD or PET-OMat) where that lies near the starting structure, and from the starting structure too where the guess goes far. A few collinear magnetic orders are tried wherever a moment survives, and the relaxation keeps the starting symmetry unless such an order lowers it. All this is at 0 K, for perfectly ordered crystals, without zero-point energy, spin–orbit coupling or a Hubbard U. VASP gives the energies, forces and stresses, and our own optimiser moves the atoms and the cell, with the stress corrected for the finite cutoff.", "caveats": ["This functional's exchange is a GGA's, which makes a magnetic insulator's gap far too narrow, or closes it. In our test rev-vdW-DF2 gave NiCl₂ 1.0 eV, where HSE06 gave 4.2."]}, "notes": ["This functional's exchange is a GGA's, which makes a magnetic insulator's gap far too narrow, or closes it. In our test rev-vdW-DF2 gave NiCl₂ 1.0 eV, where HSE06 gave 4.2."], "structure": {"cell": {"a": 4.874, "c": 3.3}, "sites": [["Mn", "2a", 0, 0, 0], ["F", "4f", 0.3033, 0.3033, 0]], "relaxed_in": "vdW-DF3-opt2", "starting_structure": "a measured one from the Crystallography Open Database", "before_relaxation": {"space_group": "P4_2/mnm", "cell": {"a": 4.874, "c": 3.311}, "sites": [["Mn", "2a", 0, 0, 0], ["F", "4f", 0.3053, 0.3053, 0]]}}, "values": {"volume_Å3_per_atom": 13.07, "density_g_per_cm3": 3.94, "formation_energy_eV_per_atom": -2.429, "band_gap_eV": 2.1, "least_direct_gap_eV": 2.17, "magnetic_order": "antiferromagnetic", "net_spin_moment_μB_per_formula_unit": 0.0, "largest_atomic_spin_moment_μB": 4.13}, "measured": ["Measured at an unlisted temperature: a = 4.874 Å and c = 3.311 Å (Baur and Khan, Acta Crystallographica B, 1971; COD 9007535). The relaxed volume is 0.3% smaller. In the measured cell, the relaxed fractional coordinates put every atom within 0.02 Å of its measured place."], "notes_on_the_results": {"notes": ["Relaxed MnF₂: space group P4_2/mnm, 6 atoms in the primitive cell, 13.07 Å³ per atom, 3.94 g/cm³", "Neighbours: Mn has 6 F (2 at 2.09 and 4 at 2.14 Å) [MnF₆ octahedron, angles 79 to 101°]. F has 3 Mn (1 at 2.09 and 2 at 2.14 Å). The shortest Mn–Mn distance is 3.30 Å.", "Formation energy: −2.429 eV per atom, from antiferromagnetic fcc Mn (space group Fm-3m, not its usual form) and F₂ molecules.", "Magnetism: antiferromagnetic, with no net moment. Spins are parallel out to 3.30 Å, and opposed in all of the Mn–Mn pairs at 3.82 Å and in none at 4.87 Å. The spins form alternating (100) layers, 2.4 Å apart. The moments within atomic spheres, whose radii are about 0.4 of each atom's shortest bond and so grow with it, are Mn ±4.13, F ±0.03 μB.", "This is the lowest state found from nine collinear starts. On the structure relaxed from parallel spins, rougher runs with fewer k-points give the states these energies in meV per Mn, by the share of Mn–Mn pairs that are opposed: this order (none at 3.32 Å, all at 3.83 Å and none at 4.88 Å), −58; half at 3.32 Å, 3/4 at 3.83 Å and none at 4.88 Å, −45; all at 3.32 Å, half at 3.83 Å and all at 4.88 Å, −36; all at 3.32 Å, half at 3.83 Å and half at 4.88 Å, −36; parallel, 0. With each relaxed and with the full k-points, this state lies 60 meV per Mn below parallel spins. The list leaves out further states, from −36 up.", "Band gap (vdW-DF3-opt2): 2.10 eV, indirect, from a point near k = (0.3, 0.3, 0.5) to Γ. The least direct gap is 2.17 eV, at Γ. Here k is in the reciprocal axes of the conventional cell."]}, "run_times": {"this_calculation": ["VASP, vdW-DF3-opt2 single point, 12 runs (spin-polarised): from 22 s (6 atoms, 54 k-points, light settings) to 83 s (12 atoms, 32 k-points, light settings) on 16 vCPUs, summing to 9.5 min.", "VASP, vdW-DF3-opt2 single point, 2 runs (24 atoms, 18 k-points, spin-polarised, light settings): 2.0 to 2.8 min each on 32 vCPUs (AMD EPYC).", "The learned potential PET-OMat, finite-difference Hessian to precondition DFT's relaxation, 2 runs (6 atoms): 6 to 9 s each on 4 vCPUs.", "VASP, vdW-DF3-opt2 relaxation, 2 runs (6 atoms, 54 k-points, spin-polarised, 3 steps): 82 to 83 s each on 16 vCPUs (AMD EPYC).", "VASP, vdW-DF3-opt2 single point with band energies (6 atoms, 250 k-points, bands at 194 k-points, spin-polarised): 99 s on 16 vCPUs (AMD EPYC).", "Together these used 6.3 vCPU-hours."]}}